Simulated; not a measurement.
{"formula": "AlS", "space_group": "Imm2", "property": "spin–orbit splittings at the band edges", "method": {"name": "r²SCAN with spin–orbit coupling", "program": "dft", "known_error": "In our tests on 11 semiconductors with no atom heavier than tellurium, r²SCAN's split-off energies were typically 5% under the measured ones (in Carrier and Wei, arXiv:cond-mat/0403409), while its gaps are usually too narrow, and its spin splittings have had only one test against measurement (Sakano et al., arXiv:1205.3005)."}, "notes": ["The bands, and so the gap, were made self-consistent with spin–orbit coupling, with no atom moved.", "Coordinates of k are in the reciprocal axes of the conventional cell.", "The remaining notes are on the crystal's structure and ground state.", "The gap in r²SCAN is typically 20 to 30% too narrow, by our tests."], "caution": "The crystal's structure or ground state is in some doubt; see the notes after the results.", "structure": {"cell": {"a": 3.609, "b": 8.693, "c": 5.971}, "sites": [["Al", "4d", 0, 0.1493, 0], ["S", "4d", 0, 0.2081, 0.3846]], "relaxed_in": "r²SCAN", "starting_structure": "a calculated one from the Alexandria database"}, "values": {"r²SCAN_gap_without_the_coupling_eV": 1.74, "r²SCAN_gap_with_the_coupling_eV": 1.73, "valence_top_at": "near k = (0.1, 0.78, 0.01)", "conduction_bottom_at": "near k = (0.39, 0, 0)", "valence_spin_splitting_meV": 23, "conduction_spin_splitting_meV": 5}, "ground_state": {"method": "r²SCAN", "program": "dft", "energy_above_hull_meV_per_atom": 74, "magnetic_order": "none"}, "notes_on_the_results": {"notes": ["Without the coupling, neither edge is a threefold level that lies clear of the other bands, so no split-off energy is given.", "Spins at the valence edge: the band's two branches lie 23 meV apart, with their spins along [1 0 0]. The edge is a valley away from the k-points at which time reversal makes them meet, so it has no linear coefficient. Of such points the band comes nearest to the edge at the zone-boundary point k = (0, 1, 0), 106 meV lower, near which its branches part by 2αk, with α of 0.10 eV Å along [0 1 0] and next to nothing across it.", "Spins at the conduction edge: the band's two branches lie 4.7 meV apart. The edge is a valley away from the k-points at which time reversal makes them meet, so it has no linear coefficient.", "The remaining notes are on the crystal's structure and ground state.", "Another structure of this formula, one built by analogy with a form of GaS, in space group P6_3/mmc, lies 56 meV per atom below the crystal."]}, "run_times": {"this_property": ["r²SCAN+SOC single point with band energies (4 atoms, 128 k-points, with a search for the band edges over many further k-points): 8 s on 16 vCPUs (Intel Xeon)."]}}